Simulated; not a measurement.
{"formula": "Y2Co3Ru", "space_group": "R-3m", "property": "Mössbauer parameters", "of": {"nucleus": "99Ru"}, "method": {"name": "r²SCAN", "program": "dft", "known_error": "In our tests its isomer shifts missed 11 measured ones by 0.06 mm/s on average, of a range of 1.9."}, "notes": ["The parameters are for atoms at rest. Velocities are for the γ ray of 89.4 keV. The coupling is eQVzz, for the excited level's tabulated quadrupole moment Q of +231 mb (Stone, IAEA, INDC(NDS)-0833, 2021).", "The hyperfine field rests on the calculated magnetic order, leaves out its orbital and dipolar parts, which can be as large, and isn't given as a value. In our tests on two oxides, with parallel spins, it was 0.9 and 2.9 times the measured one.", "The isomer shift is against Ru metal, from the density at the nucleus by a straight line that is fitted to the measured shifts of 11 sites. Four of those are complex ions, which we calculated in salts of our own choice. We haven't compared this nucleus's calculated couplings with measured ones.", "The gradients are those of the magnetic state, whose order, uneven filling of the orbitals or slight distortion can give a site a gradient or an asymmetry that the structure's symmetry forbids.", "The remaining notes are on the crystal's structure and ground state.", "r²SCAN puts the magnetic metals Cr, Fe and Co too low in energy beside many of their compounds, so one that has been made can seem unstable, most of all where that element is among its competing phases.", "r²SCAN can give a metal moments that are too large, or that the real one lacks, and can choose the wrong order."], "caution": "The crystal's structure or ground state is in some doubt; see the notes after the results.", "values": {"sites": {"Ru": {"isomer_shift_mm_per_s": 0.14, "quadrupole_coupling_mm_per_s": -0.28, "Vzz_1e21_V_per_m2": -3.65, "asymmetry": 0, "Vzz_axis": "along c", "contact_hyperfine_field_T": null}}}, "structure": {"cell": {"a": 5.202, "c": 12.482}, "sites": [["Y", "6c", 0, 0, 0.3732], ["Co", "9d", 0.5, 0, 0.5], ["Ru", "3a", 0, 0, 0]], "relaxed_in": "r²SCAN", "starting_structure": "a calculated one from the Alexandria database"}, "ground_state": {"method": "r²SCAN", "program": "dft", "energy_above_hull_meV_per_atom": 22, "magnetic_order": "ferromagnetic"}, "notes_on_the_results": {"notes": ["At Ru the calculation gives a contact hyperfine field of −28.7 T, counted as positive along the crystal's net spin moment.", "By Löwdin's projections, Ru's d orbitals hold 7.48 electrons, and dxy + dx²−y² − (dxz + dyz)/2 − dz² is +0.16, with z along the axis of Vzz. These counts move charge from anions to cations, so they compare only between sites with like neighbours, and to about 0.03 electron. A positive imbalance makes Vzz more positive, but uneven p orbitals, which aren't counted, often outweigh it.", "The remaining notes are on the crystal's structure and ground state.", "The search of magnetic orders also led to another form, with space group C2/m and 16.33 Å³ per atom, which is 4 meV per atom lower.", "The ground state leaves out spin–orbit coupling, which is strong on Ru, and can change or remove the moments, and with them the order and any gap."]}, "run_times": {"this_property": ["r²SCAN single point with electric field gradients, 2 runs (6 atoms, spin-polarised): 38 s (2,000 k-points) and 53 s (16×16×16 k-mesh) on 16 vCPUs (AMD EPYC).", "r²SCAN single point (6 atoms, 1,024 k-points, spin-polarised): 58 s on 4 vCPUs (AMD EPYC).", "Together these used 28 vCPU-minutes."]}}